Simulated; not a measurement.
{"formula": "BaNiF6", "space_group": "R-3m", "property": "dielectric response", "method": {"name": "r²SCAN+U (U = 2.4 eV on Ni) perturbation theory, at 0 K", "program": "dft", "known_error": "In our tests against measurements, in r²SCAN without a U, electronic permittivities under 5, in transition metals' compounds, were typically 10% off (4 crystals)."}, "notes": ["The indices and the reflectance, at normal incidence, hold well below the gap and above the vibrations, and the polarisability is by Clausius and Mossotti's relation. A single permittivity is a mean over directions, and the single index and the reflectance follow from the mean electronic permittivity. The principal indices are listed lowest first, and the birefringence is their spread.", "Tensors have x along a and y in the plane of a and b, and a Born tensor is that of the atom at its site's listed position, with a row for each direction of the field.", "The listed frequencies are harmonic, at Γ and transverse, with each degenerate set given once, and a negative one is imaginary. Stability away from Γ wasn't calculated.", "The remaining notes are on the crystal's structure and ground state.", "In a compound of low-spin Fe, Co or Ni without moments, the gap in r²SCAN+U can be too wide as well as too narrow."], "caution": "The crystal's structure or ground state is in some doubt; see the notes after the results.", "values": {"static_permittivity": null, "electronic_permittivity": 2.87, "ionic_permittivity": null, "refractive_index": 1.69, "principal_refractive_indices": [1.674, 1.674, 1.733], "birefringence": 0.058, "reflectance_below_the_gap": 0.066, "electronic_polarisability_Å3_per_formula_unit": 9.88, "static_permittivity_tensor": null, "electronic_permittivity_tensor": [[2.8, 0, 0], [0, 2.8, 0], [0, 0, 3.0]], "born_charges_e": [{"site": "Ba", "mean": 2.94, "tensor": [[2.83, 0, 0], [0, 2.83, 0], [0, 0, 3.15]]}, {"site": "Ni", "mean": 2.52, "tensor": [[2.36, 0, 0], [0, 2.36, 0], [0, 0, 2.83]]}, {"site": "F", "mean": -0.91, "tensor": [[-1.12, 0.43, -0.43], [0.43, -0.62, 0.25], [-0.48, 0.28, -1.0]]}], "infrared_active_frequencies_cm-1": [99, 139, 275, 329, 372, 630, 634], "permittivity_that_each_adds": null, "other_optical_frequencies_cm-1": [-43, 139, 260, 307, 315, 533, 591], "highest_polar_longitudinal_frequency_cm-1": 686}, "structure": {"cell": {"a": 7.32, "c": 6.965}, "sites": [["Ba", "3a", 0, 0, 0], ["Ni", "3b", 0, 0, 0.5], ["F", "18h", 0.1126, 0.8874, 0.6517]], "relaxed_in": "r²SCAN+U (U = 2.4 eV on Ni)", "starting_structure": "a calculated one from the Materials Project"}, "ground_state": {"method": "r²SCAN+U", "program": "dft", "energy_above_hull_meV_per_atom": 0, "magnetic_order": "none"}, "notes_on_the_results": {"notes": ["The static permittivity is too unsure to count as a result. A vibration at Γ is imaginary, at 43i cm⁻¹, so in r²SCAN+U the crystal would distort, unless zero-point motion or heat holds it. The ions' response holds only at a minimum. Moving the atoms along the vibration at 43i cm⁻¹ would lower the space group to R-3. As calculated, the static permittivity would be 8.11 in the plane of a and b and 7.16 along c, with a mean of 7.80.", "The lowest optical vibration's kinetic energy is 100% F, and the highest one's 53% F and 47% Ni.", "The structure's symmetry forbids piezoelectricity.", "The remaining notes are on the crystal's structure and ground state.", "Learned potentials relaxed some other structures of this formula and put them higher, and DFT didn't calculate them, so one may still be lower."]}, "run_times": {"this_property": ["r²SCAN+U DFPT Γ-point phonons, permittivity and Born charges with their ground state (8 atoms, 175 k-points, 384-point k-mesh for the field's response in a reduced basis): 1.8 min on 16 vCPUs (AMD EPYC)."]}}